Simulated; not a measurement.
{"formula": "Sr2Ir3Sb4", "space_group": "Fmmm", "property": "electric field gradients and quadrupole couplings", "method": {"name": "r²SCAN", "program": "dft", "known_error": "These runs use's own PAW data, which differ from the ground state's."}, "notes": ["The gradients are for atoms at rest. Vzz is the tensor's principal value of largest size. A coupling is the size of eQVzz/h, for the isotope's tabulated quadrupole moment Q (Stone, IAEA, INDC(NDS)-0833, 2021). A site's number counts its element's sites in the structure's order.", "Spin–orbit coupling is left out, which can move the gradients at and beside Ir and Sb. In our tests it moved some heavy elements' by next to nothing, and Bi's in Bi₂Se₃ by over half."], "caution": "Some of these results are doubtful; see the notes after them.", "structure": {"cell": {"a": 5.964, "b": 10.538, "c": 13.769}, "sites": [["Sr", "8i", 0, 0, 0.3731], ["Ir", "4a", 0, 0, 0], ["Ir", "8e", 0.25, 0.25, 0], ["Sb", "16m", 0, 0.1608, 0.1459]], "relaxed_in": "r²SCAN", "starting_structure": "a calculated one from the Alexandria database"}, "values": {"sites": {"Sr": {"Vzz_1e21_V_per_m2": 5.04, "asymmetry": 0.24, "isotope": "87Sr", "quadrupole_coupling_size_MHz": 37.1, "highest_NQR_line_MHz": 6.16}, "Ir1": {"Vzz_1e21_V_per_m2": -24.3, "asymmetry": 0.1, "Vzz_axis": "along c", "isotope": "191Ir", "quadrupole_coupling_size_MHz": 479, "highest_NQR_line_MHz": 240}, "Ir2": {"Vzz_1e21_V_per_m2": 11.6, "asymmetry": 0.13, "Vzz_axis": "at 52° to its shortest bond (to Sb)", "isotope": "191Ir", "quadrupole_coupling_size_MHz": 229, "highest_NQR_line_MHz": 115}, "Sb": {"Vzz_1e21_V_per_m2": -22.3, "asymmetry": 0.15, "isotope": "121Sb", "quadrupole_coupling_size_MHz": 293, "highest_NQR_line_MHz": 87.3}}}, "ground_state": {"method": "r²SCAN", "program": "dft", "energy_above_hull_meV_per_atom": 129, "magnetic_order": "none"}, "notes_on_the_results": {"notes": ["By Löwdin's projections in the DFT code, Ir1's d orbitals hold 8.16 electrons, and dxy + dx²−y² − (dxz + dyz)/2 − dz² is −0.06, with z along the axis of Vzz; Ir2's d orbitals hold 8.14 electrons, and dxy + dx²−y² − (dxz + dyz)/2 − dz² is +0.22, with z along the axis of Vzz. These counts move charge from anions to cations, so they compare only between sites with like neighbours, and to about 0.03 electron. A positive imbalance makes Vzz more positive, but uneven p orbitals, which aren't counted, often outweigh it.", "The gradient at Ir1 and Ir2 is less sure than the known error says.", "At Sr and Sb, a coarser mesh of k-points may change the gradient by up to a quarter, or by 0.04 × 10²¹ V/m² where it is small."]}, "run_times": {"this_property": ["r²SCAN single point with electric field gradients (9 atoms, 1,920 k-points): 4.6 min on 4 vCPUs (Intel Xeon).", "r²SCAN single point with electric field gradients on a coarser k-mesh as a check (9 atoms, 864 k-points): 47 s on 4 vCPUs (Intel Xeon).", "r²SCAN single point (9 atoms, 480 k-points): 43 s on 4 vCPUs (AMD EPYC).", "Together these used 25 vCPU-minutes."]}}